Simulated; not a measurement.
{"step": "Ir(Cp)* + H* → Ir* + CpH*", "abbreviations": {"CpH": "cyclopentadiene, C5H6", "Cp": "cyclopentadienyl, C5H5"}, "face": "Ir(100)", "about": "Part of a network of reactions for the thermal atomic layer deposition of Ir on itself. The slab was cut from the crystal at rev-vdW-DF2's lattice (a = 3.859 Å), and is 7.7 Å thick, with its lowest 60% of atoms held. In rev-vdW-DF2 its surface energy is 22% above that of the lowest face that was tried, (111). In rev-vdW-DF2's tests of this slab with Cl, CO and an adatom, a finer k-mesh than the energies' moved an energy of adsorption by up to 0.009 eV (0.5%), a wider cell (where the site was the same) by 0.02 eV (0.9%), and more held layers by 0.06 eV (3.3%), where the percentages are of those energies' mean size. This face is as it was cut. A real clean Ir(100) takes on a denser, nearly hexagonal top layer, which many adsorbates undo, and which wasn't calculated.", "method": "Plane-wave PAW DFT in our DFT code. rev-vdW-DF2 made the structures and vibrations, from starts that learned potentials proposed, and r²SCAN+rVV10, optB88-vdW and RPBE are single points on those structures. optB88-vdW is close kin to rev-vdW-DF2, so their agreement shows little, and RPBE has no dispersion, so it binds large fragments too weakly. A star marks what is adsorbed. Each fragment is alone in its cell on a clean face, where a film that grows is crowded and rough. Energies are electronic, with no zero-point energy unless they say so. The slab is Ir80, with its lowest 48 atoms held, in a cell of 1.19 nm² by 25 Å, with a dipole correction. Its k-mesh is 2×2 shifted for structures and 3×3 shifted for energies, which are extrapolated from a Gaussian smearing of 0.2 eV. Each energy had a search for lower electronic states. rev-vdW-DF2's also tested for a magnet, and the other methods have spin only where it found one. Wavenumbers are with the slab held still, so by the reduced mass the stretch of a bond to one of its atoms is too low, by up to about half where that atom is much the lighter. Reactants and products are each at their lowest found, and apart, from runs that aren't among those timed here. Atoms count as bonded within 1.22 times the sum of their covalent radii plus 0.1 Å, and hollows of different stacking aren't told apart.", "search": "The learned potential PET-MAD began 64 scans, and refined the lowest. Another learned potential climbed from 32 copies of the lowest tops. DFT tried 1 of the lowest paths, and a lower one may exist. Moves between sites and conformers are taken to be faster than the step. One calculator jumped between all these structures, which is the likely cause of any warning on its trajectory's energy.", "known_errors": ["Against 15 barriers of small molecules on Ru, Rh, Ir and NiAl, derived from measurements (three are those of functionals that match molecular beams, one of them RPBE), the mean absolute error was 0.41 eV (46% of the mean size) in rev-vdW-DF2, 0.50 (55%) in r²SCAN+rVV10, 0.35 (39%) in optB88-vdW and 0.16 (18%) in RPBE. On average rev-vdW-DF2 put the 7 from the gas 0.56 eV (77%) too low, the 5 splittings on the surface 0.29 eV (31%) too low and the 3 recombinations 0.28 eV (22%) too high. In rev-vdW-DF2, 29 differences between them of over 0.2 eV (0.87 on average) were 58% off, and 86% had the right sign. So rev-vdW-DF2 missed our pass mark (0.2 eV and 25%, with differences under 50% off and 85% right in sign). RPBE met it. Trends between faces are barely tested. No measured case had a halogen, a precursor or a large ligand, or was on Mo or a silicide.", "In all 26 whole reactions that were checked against tabulated enthalpies (of metal halides, carbonyls and RuO₄), all four methods put the way from the gaseous precursor to the film too far uphill, by a mean 1.6 to 1.9 eV a molecule (47% to 57% of the mean size). Their spread doesn't show this error, and how it's shared among the steps is unknown.", "A random 162 steps were searched again on PET-MAD alone, about three times as hard and from another seed. In rev-vdW-DF2 its top was over 0.1 eV lower (about 14% of a typical barrier) in 24, and that much higher in 11. Only 10 of the lower ones were converged saddles that lead to the products, and those were at most 0.5 eV lower.", "As a test of the program alone, VASP made r²SCAN+rVV10 single points on the same structures for 1099 steps of smaller fragments without spin. Its barriers differed from our DFT code's by a mean 0.004 eV (0.6% of their mean size), and by at most 0.03."], "outcome": "On the lowest proposed path DFT couldn't converge this step's saddle, so the barrier is only an estimate, which may be too high or too low. The top is no stationary point: DFT relaxed it with its reacting coordinates held where PET-MAD's path was highest, and with springs on any other bond within the adsorbate that was about to part. ", "reaction_energy_eV": {"rev-vdW-DF2": 0.55, "r²SCAN+rVV10": 0.71, "optB88-vdW": 0.53, "RPBE": 1.05, "range": "0.52 eV, 73% of their mean size (0.18 eV without RPBE)", "signs": "agree"}, "in_rev-vdW-DF2": {"apart": {"Ir(Cp)*": "Ir to 4 Ir", "H*": "H to 2 Ir", "Ir*": "Ir to 4 Ir", "CpH*": "C to 1 Ir (×4)"}, "at_the_top": {"bonds_to_the_slab_Å": {"Ir1–Ir(s)": [2.53, 2.53, 2.56, 2.56], "C2–Ir(s)": [2.15], "C4–Ir(s)": [2.37, 2.41]}, "own_bonds_Å": {"C2–C4": 1.47, "C4–C6": 1.52, "C6–C8": 1.5, "C2–C10": 1.47, "C8–C10": 1.35}, "bader_charge_e": -0.17, "bader_charges_e": {"Ir1": -0.12, "C2": -0.1, "C4": -0.18, "C6": 0.03, "C8": -0.03, "C10": -0.02}, "work_function_eV": {"clean": 5.81, "with_it": 4.81}, "d_band_centre_of_the_bonded_atoms_when_clean_eV": -2.02, "largest_move_of_a_slab_atom_Å": 0.13, "wavenumbers_cm-1": "37i 61 90 94 104 127 151 185 285 308 506 678 710 769 797 848 877 909 914 951 1001 1035 1074 1089 1169 1211 1262 1325 1333 1545 2765 2773 2856 2915 3101 3124"}}, "run_times": ["a search for a fragment's poses with the learned potential PET-MAD (91 atoms): 735 s on 16 vCPUs (Intel Xeon).", "a search for a step's saddles with the learned potential PET-MAD (92 atoms): 4,075 s on 16 vCPUs (Intel Xeon).", "rev-vdW-DF2 search for a saddle and its ends in our DFT code, with the learned potential PET-MAD choosing the steps (92 atoms): 2,548 s on 16 vCPUs (AMD EPYC).", "rev-vdW-DF2 relaxation of a slab in our DFT code (80 atoms): 58 s on 16 vCPUs (Intel Xeon).", "rev-vdW-DF2 single point on a slab in our DFT code, with a search for lower electronic states, 3 runs (80 to 92 atoms): 29 to 641 s each on 16 vCPUs (AMD EPYC).", "r²SCAN+rVV10 single point on a slab in our DFT code, with a search for lower electronic states, 2 runs (80 to 92 atoms): 193 to 486 s each on 16 vCPUs (AMD EPYC, Intel Xeon).", "optB88-vdW single point on a slab in our DFT code, with a search for lower electronic states, 2 runs (80 to 92 atoms): 49 to 242 s each on 16 vCPUs (AMD EPYC, Intel Xeon).", "RPBE single point on a slab in our DFT code, with a search for lower electronic states, 2 runs (80 to 92 atoms): 56 to 127 s each on 16 vCPUs (AMD EPYC, Intel Xeon).", "searches for saddles and their ends with a learned potential, and not DFT (92 atoms): 14 s on one shared H100.", "rev-vdW-DF2 force constants of an adsorbate by finite differences in our DFT code, 2 runs (92 atoms): 762 to 973 s each on 16 vCPUs (AMD EPYC)."]}